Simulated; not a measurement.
{"formula": "SrMn2Sb2", "space_group": "P-3m1", "property": "lattice thermal conductivity", "of": {"temperature_K": 600}, "method": {"name": "the phonons' Boltzmann equation with three-phonon, four-phonon and isotope scattering but none by spins, and wave-like tunnelling between branches, on forces from r²SCAN+rVV10", "program": "The DFT code, phono3py 4.13 and FourPhonon 1.3, with our own scripts for the force constants", "known_error": "In our tests near 300 K, some in PBEsol, crystals that were too anharmonic for this method or had imaginary modes came out at 0.3 to 4 times the measured value."}, "notes": ["The crystal is taken as perfectly ordered, and any mixing of its elements on one kind of site, as in a solid solution, would usually lower the conductivity, and greatly if their masses differ widely.", "The forces are those of the antiferromagnetic state that was calculated, at 0 K. Heat that the spins carry is left out, and so is their scattering of phonons. That scattering would lower the lattice's part, above all where the spins are disordered. In our test at 300 K, MnF₂, MnO and MnTe, and NiO and Fe₂O₃ with a U, came out at 0.7 to 1.4 times their measured conductivities, but Cr₂O₃ at 3.4 times.", "Wavevectors q are in the reciprocal axes of the conventional cell.", "The values leave out spin–orbit coupling.", "The remaining notes are on the crystal's structure and ground state.", "Without a U, the gap in r²SCAN+rVV10 of a compound with moments on an open d shell can be several times too narrow.", "With spin–orbit coupling a gap in r²SCAN+rVV10 is usually too narrow, so it needn't be nearer the real one than the gap without.", "r²SCAN+rVV10 can choose the wrong magnetic order, or give one to a crystal that really has none."], "caution": "Some of these results are doubtful; see the notes after them.", "values": {"conductivity_W_per_m_K": null}, "structure": {"cell": {"a": 4.563, "c": 7.708}, "sites": [["Sr", "1a", 0, 0, 0], ["Mn", "2d", "1/3", "2/3", 0.3828], ["Sb", "2d", "1/3", "2/3", 0.7342]], "relaxed_in": "r²SCAN+rVV10", "starting_structure": "a calculated one from the Materials Project"}, "ground_state": {"method": "r²SCAN+rVV10", "program": "dft", "energy_above_hull_meV_per_atom": 0, "magnetic_order": "antiferromagnetic"}, "notes_on_the_results": {"notes": ["The conductivity isn't settled, since in displacements as large as thermal motion's at 600 K the cubic forces are 30.7% of the harmonic ones, and we trust force constants of the lattice at rest only up to 30%. Its phonons' widths are on average 2.3% of their frequencies. The fitted force constants give no imaginary phonon.", "The solution itself came to 3.07 W/(m K), as a mean over directions. That and the figures below may be far off, and count as no values. In our tests, crystals that were too anharmonic mostly came out at 0.4 to 0.9 times their measured conductivities, but CuI at 4 times. The force constants were fitted to the forces in 114 randomly displaced supercells, with Born charges found by perturbation theory with PBEsol+U, on the crystal as relaxed in that, with a U of 3.9 eV on Mn.", "By direction, the solution came to 3.16 W/(m K) in the plane of a and b, and 2.88 along c.", "The heat capacity is 1.48 MJ/(m³ K). In displacements as large as classical thermal motion's, the cubic forces are 31% of the harmonic ones. The strongest bonds set that figure, which says little of a loosely held atom. Over all the modes, most of which carry little heat, the phonons' widths are on average 2.3% of their frequencies. Four-phonon collisions make 15% of the scattering of those that carry the heat.", "Half of the heat is carried by phonons below 50 cm⁻¹, and nine tenths below 94, in a spectrum that reaches 221. Half is carried by free paths of over 17 nm, in modes that hold 2.9% of the heat capacity. Half is carried by phonons that are faster than 1.9 km/s, and half by those that live longer than 8.9 ps. These medians follow whichever modes still carry the heat, so more scattering can raise them.", "By frequency, in steps of 20 cm⁻¹ from zero, the shares of the heat are 16, 22, 26, 20, 7 and 4%, with 4% above 120. By branch, counted from the lowest at each wavevector, the first 6 carry 30, 24, 23, 6, 7 and 2%, and the other 9 together 6%.", "These are the 8 modes with the largest shares of the heat on this mesh of 2,601 wavevectors, each with its number of equivalent wavevectors, its frequency, speed and lifetime, and their joint share: branch 3 at q = (1/17, 0, 0), ×6, 20 cm⁻¹, 4.0 km/s, 46 ps, 3.2%; branch 1 at q = (1/17, 0, 0), ×6, 11 cm⁻¹, 2.4 km/s, 100 ps, 2.3%; branch 1 at q = (0, 1/17, 1/9), ×6, 15 cm⁻¹, 2.3 km/s, 94 ps, 1.9%; branch 2 at q = (1/17, 0, 1/9), ×6, 15 cm⁻¹, 2.3 km/s, 96 ps, 1.8%; branch 3 at q = (0, 0, 1/9), ×2, 19 cm⁻¹, 3.9 km/s, 69 ps, 1.6%; branch 1 at q = (1/17, 0, 1/9), ×6, 13 cm⁻¹, 1.8 km/s, 120 ps, 1.5%; branch 2 at q = (1/17, 0, 0), ×6, 11 cm⁻¹, 2.4 km/s, 59 ps, 1.5%; branch 3 at q = (0, 1/17, 1/9), ×6, 26 cm⁻¹, 3.7 km/s, 25 ps, 1.3%. The modes nearest Γ also stand for the longer waves that the mesh misses, so their shares, and those of the lowest frequencies, depend on the mesh. The four-phonon rates are sampled at random, so the lifetime and share of a mode that is scattered mostly that way can be far off.", "It would be 19% higher without four-phonon scattering, the same with one isotope of each element, and 1% lower by relaxation times, which treat every collision as resisting the flow. Tunnelling between modes gives 3% of it, or 0.11 W/(m K), which is left out of the shares of the heat above. Our own correction for the longest sound waves, which phono3py's mesh samples poorly, gives 7% of the conductivity. In grains of 100 nm, whose walls scatter every phonon, it is 2.32 W/(m K), or 76% as much. Of the heat in those grains, tunnelling aside, half is carried below 56 cm⁻¹ and nine tenths below 102, and the lowest three branches carry 72%. With the bulk crystal's tunnelling, the conductivity within such a grain is 2.40 W/(m K) along a, 2.40 along b and 2.16 along c. Tunnelling isn't calculated again for the mean values without four-phonon scattering, with one isotope of each element and in grains, but is held at 0.11 W/(m K).", "By the fitted force constants, the lowest optical mode at Γ is 68 cm⁻¹, moving the atoms mostly perpendicular to c, with 67% of its kinetic energy on Sb and 33% on Mn; and the lowest mode of the waves that double the cell, at A, is 42 cm⁻¹, moving the atoms mostly perpendicular to c, with 54% of its kinetic energy on Sb, 26% on Sr and 20% on Mn.", "A separate calculation of its harmonic spectrum, by frozen waves, found no imaginary mode at its own wavevectors."]}, "run_times": {"this_property": ["Drawing of randomly displaced supercells: 1 s on 4 vCPUs (Intel Xeon).", "r²SCAN+rVV10 single point, 118 runs (spin-polarised): from 22 s (20 atoms, 3×3×3 k-mesh) to 2.0 min (30 atoms, 4×4×4 k-mesh) on 16 vCPUs, summing to 85 min.", "PBEsol+U single point, 3 runs (5 atoms, spin-polarised): from 9 s (75 k-points) to 20 s (384 k-points) on 4 vCPUs (AMD EPYC), summing to 46 s.", "PBEsol+U relaxation (5 atoms, 196 k-points, spin-polarised, 5 steps): 22 s on 4 vCPUs (AMD EPYC).", "PBEsol+U single point with band energies, 4 runs (5 atoms, 320 k-points, spin-polarised): from 15 s (bands at 6 k-points) to 37 s (bands at 117 k-points) on 4 vCPUs (AMD EPYC), summing to 87 s.", "PBEsol+U DFPT permittivity and Born charges with their ground state (5 atoms, 196 k-points, 600-point k-mesh for the field's response in a reduced basis, 1,568-point k-mesh for the sum of the electric susceptibility, spin-polarised): 1.8 min on 16 vCPUs (AMD EPYC).", "phono3py and FourPhonon, phonon Boltzmann transport with three-phonon scattering and randomly sampled four-phonon processes, after a fit of force constants to given forces (5 atoms, 2,601 three-phonon q-points): 3.2 min on 16 vCPUs (AMD EPYC).", "Together these used 24 vCPU-hours."]}}